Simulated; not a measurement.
{"formula": "Cs2LiLaF6", "space_group": "Fm-3m", "property": "effective masses", "method": {"name": "r²SCAN without spin–orbit coupling or phonons, as the bare bands' conductivity masses, averaged over each edge's carriers at 300 K", "program": "The DFT code and BoltzTraP2 26.3.1"}, "notes": ["The distance to the next band is the least at one k-point, among the states within 0.1 eV of the edge.", "Values are capped at 50 mₑ. A heavier mass is only rough, and the interpolation's noise can make it far too light.", "Coordinates of k are in the reciprocal axes of the conventional cell.", "The remaining notes are on the crystal's structure and ground state.", "The gap of a halide in r²SCAN is typically 25 to 35% too narrow, by our tests."], "caution": "Some of these results are doubtful; see the notes after them.", "values": {"electron_mass_mₑ": "over 50", "electron_density_of_states_mass_mₑ": 46, "effective_density_of_conduction_states_at_300_K_per_cm3": 7.8e+21, "conduction_bottom_at": "L", "distance_to_the_next_conduction_band_eV": 0.2, "hole_mass_mₑ": 7.6, "hole_density_of_states_mass_mₑ": 23, "effective_density_of_valence_states_at_300_K_per_cm3": 2.7e+21, "valence_top_at": "near k = (0.62, 0.62, 0)", "distance_to_the_next_valence_band_eV": 0.0}, "structure": {"cell": {"a": 8.976}, "sites": [["Cs", "8c", 0.25, 0.25, 0.25], ["Li", "4a", 0, 0, 0], ["La", "4b", 0.5, 0.5, 0.5], ["F", "24e", 0.2405, 0, 0]], "relaxed_in": "r²SCAN", "starting_structure": "a calculated one from the Alexandria database"}, "ground_state": {"method": "r²SCAN", "program": "dft", "energy_above_hull_meV_per_atom": 66, "magnetic_order": "none"}, "notes_on_the_results": {"notes": ["Electrons, whose edge lies at L: 860 mₑ in all directions. Their density-of-states mass, with all bands and valleys, is 45.8 mₑ. At the edge's own wavevector, the next band lies 0.21 eV higher. Among the states within 0.1 eV of the edge, that vertical distance falls to about 0.20 eV.", "HSE06 puts the conduction bottom at Γ, so the electrons' masses may differ from these."], "on_the_method": {"known_error": "We have no test on bands as narrow as its electrons' and holes', whose masses depend strongly on the functional, and whose real carriers often hop as small polarons."}}, "run_times": {"this_property": ["r²SCAN single point with band energies, 4 runs (10 atoms, 4×4×4 k-mesh): from 6 s (bands at 6 k-points) to 13 s (bands at 112 k-points) on 4 vCPUs (Intel Xeon), summing to 35 s.", "r²SCAN single point with band energies, 2 runs (10 atoms, 4×4×4 k-mesh, bands at 320 k-points): 18 s each on 16 vCPUs (Intel Xeon).", "BoltzTraP2, band interpolation and Boltzmann transport (10 atoms, 15 bands, 102 irreducible k-points): 9 s on 4 vCPUs (Intel Xeon).", "Together these used 13 vCPU-minutes."]}}